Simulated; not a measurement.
{"property": "binding energies and charge levels of a defect pair", "host": "wurtzite GaN", "formula": "GaN", "space_group": "P6_3mc", "defect": "Sc on a site of Ga next to Si on a site of Ga", "symbol": "Sc_Ga–Si_Ga", "method": "The defects' values and the gaps are calculated by DFT, and not measured. The main ones are the hybrid HSE06's, with r²SCAN's beside them where those were obtained. The program is the DFT code, a plane-wave PAW code, at 420 eV, with one mean-value k-point in each supercell. In every functional the cell is held at r²SCAN's lattice, and the host's sites and the distances between them are r²SCAN's. At each charge r²SCAN relaxed many starts in the small cell (sites, bonds made or broken, spins and random moves), and the best of those in the main cell. HSE06 then relaxed the best few at the charges that might be stable, with further starts where a carrier might settle on one atom. Charged cells have Kumagai and Oba's correction (Phys. Rev. B 89, 195205), by our own code, with the static permittivity. Band edges are the perfect crystal's in the same functional, a hybrid's from a coarse mesh plus r²SCAN's change to a fine one, and they aren't shifted to the measured gap. As a check of the size, r²SCAN's lowest structures were relaxed again in the large cell. There is no spin–orbit coupling, dispersion term or vibrational energy. Each run's spin is collinear and fixed. Open shells with no net spin were tried only on dangling bonds in a covalent crystal, or where some moments had turned over by themselves. Holes on separate anions were mostly tried only with parallel spins, so their net spin is undecided.", "known_error": "Against 60 measured levels of pairs, most of them in Si and none a deep one in an oxide, this method's HSE06 missed by 0.09 eV on average and by at most 0.42, so close levels or spins may be in the wrong order, and 14 of the 60 came out metastable or at or beyond a band's edge. Against 18 measured binding energies HSE06 missed by 0.21 eV on average and by at most 0.74, nearly always binding too strongly. Other functionals' values weren't checked against measurements. Levels in wide-gap oxides and nitrides are probably less sure, since they move with the share of exact exchange. The large cell moved about 95% of r²SCAN's levels and bindings by 0.09 eV or less, though it tends to move a layered host's further. Searching 61 defects again, with three times the random moves, found a lower state in HSE06 for 5 of them, by 0.2 to 0.5 eV, and at 7 of 183 stable charges.", "definitions": "The two parts are nearest neighbours of their kinds of site, and an interstitial lies beside its partner or on an atom beside it. A binding energy is the separate parts' energy less the pair's, so it's positive where they attract. At a fixed charge the parts share it in the cheapest way that their counted states allow, which may leave a hole (h⁺) or an electron (e⁻) to the crystal. At a given Fermi level each has its own stable charge, and electrons come and go at that level. A neutral defect is the lowest of its neutral state and its charged ones with their carriers given to the crystal, at the band's edge or self-trapped. Each charge has the lowest sites, shape and spin that were found for it, so a level may join states on unlike sites. Levels are thermodynamic. Stable charges, structures and unlabelled values are HSE06's. A level at or just beyond an edge is of a localised state, and may lie inside the real gap, above all where HSE06's is too narrow. Another functional's values are for the same charges, from its own valence band, and may lie outside its own gap. They're left out where no such state was obtained in it, or its lowest isn't counted. A state isn't counted if a carrier has over 30% of its weight spread on the far half of the atoms, so shallow, hydrogen-like levels are missing, and such a donor or acceptor shows as charged across the gap. Nor is one in which the host breaks down at an extreme charge, by joining its anions with more holes than the parts bring or by further atoms leaving their sites, though most that have a milder charge's shape do count, as do most pairs with v_O at +2. Such states weren't searched in full. A state's energy is its cell's less the perfect cell's, with its electrons exchanged at the valence band's top and no reservoir for its atoms. Its nearest atoms are in Å from its middle. An atom's moment is the spin in its share of the cell, which can be a neighbour's dangling bond's. A small v is a vacancy.", "notes_with_values_in_HSE06_unless_they_name_another_method": [], "band_gap_eV": {"HSE06": 3.2, "r2SCAN": 2.35}, "binding_energies": {"at_fixed_charge": [{"reaction": "Sc_Ga(0) + Si_Ga(+1) → Sc_Ga–Si_Ga(+1)", "binding_eV": {"HSE06": 0.09, "r2SCAN": 0.1, "r2SCAN_in_the_large_cell": 0.09}}], "by_fermi_level_in_HSE06": [{"fermi_level": "the valence band's top", "reaction": "Sc_Ga(0) + Si_Ga(+1) → Sc_Ga–Si_Ga(+1)", "binding_eV": {"HSE06": 0.09}}, {"fermi_level": "mid-gap", "reaction": "Sc_Ga(0) + Si_Ga(+1) → Sc_Ga–Si_Ga(+1)", "binding_eV": {"HSE06": 0.1}}, {"fermi_level": "the conduction band's bottom", "reaction": "Sc_Ga(0) + Si_Ga(+1) → Sc_Ga–Si_Ga(+1)", "binding_eV": {"HSE06": 0.09}}], "between_neutral_defects_in_HSE06": {"binding_eV": {"HSE06": 0.09}, "with_their_carriers_in_the_crystal": ["Sc_Ga–Si_Ga(+1)", "Si_Ga(+1)"]}, "further_apart_in_r2SCAN": {"charge": 1, "about": "Some pairings beyond nearest neighbours, on the nearest pair's kinds of site, each relaxed once at its spin, with no search. A negative energy means that it's bound more strongly.", "pairings": [{"sites_apart_Å": 4.5, "energy_above_the_nearest_pair_eV": {"r2SCAN": 0.09}}, {"sites_apart_Å": 4.5, "energy_above_the_nearest_pair_eV": {"r2SCAN": 0.1}}]}}, "stable_charges_in_HSE06": [1], "charge_transition_levels": [], "parts_alone": {"Sc_Ga": {"stable_charges_in_HSE06": [0], "charge_transition_levels": []}, "Si_Ga": {"stable_charges_in_HSE06": [1], "charge_transition_levels": []}}, "states": [{"method": "HSE06", "charge": 1, "stable_for_fermi_levels_eV": [0.0, 3.2], "net_spin_μB": 0, "structure": "One Sc lies on a 4-fold site of Ga, with 4 N at 2.04 to 2.11 Å. One Si lies on a 4-fold site of Ga, with 4 N at 1.75 to 1.79 Å. Those two atoms are 3.22 Å apart.", "energy_eV": {"HSE06": 4789.212}, "of_which_Kumagai_Oba_correction_eV": 0.173, "nearest_atoms": ["Sc 0.81 1.39 -0.02", "Si -0.81 -1.39 0.02", "N -0.88 0.25 -0.59", "N -2.25 -2.25 -0.55", "N 0.67 -2.20 -0.55", "N -0.78 -1.37 1.81", "N 2.50 0.43 -0.63", "N 0.82 3.34 -0.64", "N 0.82 1.40 2.04"]}], "search": {"charges_tried": [-1, 0, 1, 2, 3], "r2SCAN_relaxations_in_the_small_cell": 245, "r2SCAN_relaxations_in_the_main_cell": 7, "HSE06_relaxations": 1}, "host_crystal": {"lattice": "relaxed in r²SCAN", "primitive_cell_Å": ["3.1830 0.0000 0.0000", "-1.5915 2.7566 0.0000", "0.0000 0.0000 5.1833"], "atoms_Å": ["Ga 0.0000 1.8377 0.0001", "Ga 1.5915 0.9189 2.5917", "N 0.0000 1.8377 1.9530", "N 1.5915 0.9189 4.5447"], "static_permittivity_in_r2SCAN_xx_yy_zz": [9.6, 9.6, 10.6], "supercells": {"small": {"atoms": 72, "nearest_image_Å": 9.9}, "main": {"atoms": 156, "nearest_image_Å": 12.6, "matrix": [[3, -1, 1], [-2, -3, 2], [1, -2, -2]], "k_point": [0.23, 0.27, 0.25]}, "large": {"atoms": 312, "nearest_image_Å": 16.4}}}, "run_times": ["search of many r²SCAN relaxations, four at a time, in the small cell, 8 runs (72 atoms): 269 to 1,527 s each on 16 vCPUs (AMD EPYC, Intel Xeon).", "r²SCAN relaxation, in the main cell, 12 runs: 49 to 121 s each on 8 vCPUs (AMD EPYC).", "HSE06 band edges, in the primitive cell (4 atoms): 11 s on 32 vCPUs (AMD EPYC).", "r²SCAN band edges, in the primitive cell, 2 runs (4 atoms): 6 to 9 s each on 32 vCPUs (AMD EPYC).", "HSE06 relaxation, in the main cell, 2 runs: 6 to 7 s each on one H100.", "r²SCAN relaxation, in the large cell: 58 s on 32 vCPUs (AMD EPYC).", "r²SCAN relaxation, in the large cell: 5 s on one H100."]}